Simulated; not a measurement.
{"formula": "NiRu5", "space_group": "Amm2", "property": "relaxed structure and formation energy", "method": {"name": "r²SCAN", "program": "dft", "known_error": "On alloys and other crystals with few anions or none in our tests, it missed measured formation enthalpies by 0.05 eV per atom and volumes by 1.5% on average. Its competing phases and elements may have used any of our builds. Put on one zero, their energies agreed within 0.13 meV per atom in nine of ten, but about one magnetic run in fifty ended in another state."}, "notes": ["A learned potential took the relaxation's first steps, and DFT finished it. No distortion of lower symmetry was looked for, except any that an order of spins or orbitals brings, so the crystal may be unstable against one.", "The hull is built from a list of measured and predicted phases of these elements, in the same method. Most of those were relaxed by a learned potential and then loosely by DFT, which in a few left the potential's cell as it was.", "In our tests the cohesive energies of 22 transition metals missed by 0.4 eV per atom on average, and a compound carries its elements' errors in proportion.", "The states at the Fermi level are averaged over about 0.1 eV.", "A label such as Ru1 counts that element's sites, in the structure's order.", "The formation energy is relative to ferromagnetic fcc Ni and hcp Ru.", "Our list of phases has no other structure of this formula, so none was compared."], "structure": {"cell": {"a": 4.221, "b": 2.691, "c": 13.803}, "sites": [["Ni", "2a", 0, 0, 0], ["Ru", "2a", 0, 0, 0.333], ["Ru", "2a", 0, 0, 0.6652], ["Ru", "2b", 0.5, 0, 0.2215], ["Ru", "2b", 0.5, 0, 0.5524], ["Ru", "2b", 0.5, 0, 0.8908]], "relaxed_in": "r²SCAN", "before_relaxation": {"source": "a calculated one from the Alexandria database", "space_group": "Amm2", "cell": {"a": 4.269, "b": 2.717, "c": 13.972}, "sites": [["Ni", "2a", 0, 0, 0], ["Ru", "2a", 0, 0, 0.3331], ["Ru", "2a", 0, 0, 0.6653], ["Ru", "2b", 0.5, 0, 0.2214], ["Ru", "2b", 0.5, 0, 0.5527], ["Ru", "2b", 0.5, 0, 0.8908]]}}, "values": {"formation_energy_eV_per_atom": 0.062, "energy_above_hull_meV_per_atom": 62, "cohesive_energy_eV_per_atom": 5.96, "band_gap_eV": 0.0, "states_at_fermi_level_per_eV_per_atom": 0.85, "unenhanced_sommerfeld_coefficient_mJ_per_K2_per_mol_of_atoms": 2.01, "density_g_per_cm3": 11.95, "volume_Å3_per_atom": 13.06, "magnetic_order": "none", "dimensions_of_bonding": 3, "is_polar": true, "nearest_neighbours_Å": {"Ni–Ru": 2.59, "Ru–Ru": 2.6}, "neighbours": {"Ni": "10 Ru at 2.59 to 2.67 Å and 2 Ni at 2.69 Å [anticuboctahedron]", "Ru1": "10 Ru at 2.61 to 2.69 Å and 2 Ni at 2.67 Å [anticuboctahedron]", "Ru2": "10 Ru (6 at 2.62, 2 at 2.68 and 2 at 2.69 Å) and 2 Ni at 2.65 Å [anticuboctahedron]", "Ru3": "12 Ru at 2.61 to 2.70 Å [anticuboctahedron]", "Ru4": "8 Ru (2 at 2.60, 2 at 2.62 and 4 at 2.69 Å) and 4 Ni at 2.61 Å [anticuboctahedron]", "Ru5": "2 Ni at 2.59 Å and 10 Ru at 2.60 to 2.70 Å [anticuboctahedron]"}, "lowest_mixture_of_other_formulas": [{"formula": "Ru", "share_of_atoms": 0.833}, {"formula": "Ni", "share_of_atoms": 0.167}], "energy_above_that_mixture_meV_per_atom": 62}, "notes_on_the_results": {"notes": ["No lower state came from starting with parallel or opposed spins."]}, "run_times": {"relaxation_and_ground_state": ["The learned potential PET-OMat, first guess at the structure, which DFT may not use (6 atoms): 8 s on 4 vCPUs (Intel Xeon).", "r²SCAN single point, 20 runs: from 7 s (6 atoms, 400 k-points, light settings) to 2.0 min (12 atoms, 225 k-points, spin-polarised, light settings) on 4 vCPUs, summing to 9.2 min.", "r²SCAN single point (6 atoms, 400 k-points, spin-polarised, light settings): 8 s on 16 vCPUs (AMD EPYC).", "r²SCAN relaxation (6 atoms, 480 k-points, 5 steps): 13 s on 4 vCPUs (Intel Xeon 6975P-C).", "r²SCAN single point with band energies (6 atoms, 560 k-points, bands at 451 k-points): 45 s on 4 vCPUs (Intel Xeon 6975P-C).", "Together these used 44 vCPU-minutes."]}}